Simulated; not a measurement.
{"formula": "Cs2TeI2Cl4", "space_group": "I4/mmm", "property": "relaxed structure and formation energy", "method": {"name": "r²SCAN+rVV10", "program": "dft"}, "notes": ["The values with spin–orbit coupling rest on a further run, with no atom moved. All the others leave it out.", "The hull is built from a list of measured and predicted phases of these elements, in the same method. Most of those were relaxed by a learned potential and then loosely by DFT, which in a few left the potential's cell as it was.", "The formation energy is relative to bcc Cs, trigonal Te, solid I₂ and Cl₂ molecules.", "Our list of phases has no other structure of this formula, so none was compared.", "The gap of a halide in r²SCAN+rVV10 is typically 25 to 35% too narrow, by our tests.", "With spin–orbit coupling a gap in r²SCAN+rVV10 is usually too narrow, so it needn't be nearer the real one than the gap without."], "values": {"formation_energy_eV_per_atom": -1.377, "energy_above_hull_meV_per_atom": 18, "cohesive_energy_eV_per_atom": 2.73, "band_gap_eV": 1.83, "gap_is_direct": false, "least_direct_gap_eV": 2.07, "density_g_per_cm3": 4.07, "volume_Å3_per_atom": 35.76, "magnetic_order": "none", "formation_energy_with_spin_orbit_eV_per_atom": -1.369, "band_gap_with_spin_orbit_eV": 1.72, "least_direct_gap_with_spin_orbit_eV": 1.91, "dimensions_of_bonding": 3, "is_polar": false, "nearest_neighbours_Å": {"Te–Cl": 2.56, "Te–I": 2.93, "Cs–Cl": 3.8}, "neighbours": {"Cs": "8 Cl at 3.80 Å and 4 I at 3.99 Å [CsCl₈I₄ cuboctahedron]", "Te": "4 Cl at 2.56 Å and 2 I at 2.93 Å [TeCl₄I₂ octahedron]", "I": "1 Te at 2.93 Å and 4 Cs at 3.99 Å", "Cl": "1 Te at 2.56 Å and 4 Cs at 3.80 Å"}, "lowest_mixture_of_other_formulas": [{"formula": "Cs2TeCl6", "space_group": "Fm-3m", "share_of_atoms": 0.667, "formation_energy_eV_per_atom": -1.615, "structure_is_from": "the Materials Project"}, {"formula": "Cs2TeI6", "space_group": "Fm-3m", "share_of_atoms": 0.333, "formation_energy_eV_per_atom": -0.954, "structure_is_from": "the Materials Project"}], "energy_above_that_mixture_meV_per_atom": 18}, "structure": {"cell": {"a": 7.935, "c": 10.222}, "sites": [["Cs", "4d", 0, 0.5, 0.25], ["Te", "2a", 0, 0, 0], ["I", "4e", 0, 0, 0.2868], ["Cl", "8h", 0.2278, 0.2278, 0]], "relaxed_in": "r²SCAN+rVV10", "before_relaxation": {"source": "a calculated one, made by putting other elements into a structure from the Materials Project or the Crystallography Open Database and relaxing it with the learned potential PET-OMat", "space_group": "I4/m", "cell": {"a": 8.181, "c": 11.367}, "sites": [["Cs", "4d", 0, 0.5, 0.25], ["Te", "2a", 0, 0, 0], ["I", "4e", 0, 0, 0.2617], ["Cl", "8h", 0.1653, 0.2679, 0]]}}, "notes_on_the_results": {"notes": ["DFT reaches this structure both by itself and after a learned potential has taken the relaxation's first steps. No distortion of lower symmetry was looked for, except any that an order of spins or orbitals brings, so the crystal may be unstable against one.", "The crystal's relaxation began in space group I4/m with 9 atoms in the primitive cell, and ended within 0.03 Å of the higher symmetry of space group I4/mmm.", "No moments survive from a start with parallel spins.", "The band gap is indirect, from the zone-boundary point k = (0, 0, 1) to the zone-boundary point k = (0.5, 0, 0.5). The least direct gap lies at the zone-boundary point k = (0.5, 0, 0.5). Here k is in the reciprocal axes of the conventional cell."], "on_the_method": {"known_error": "On compounds with a large volume per atom in our tests, it missed measured formation enthalpies by 0.06 eV per atom and volumes by 1.7% on average. Its competing phases and elements may have used any of our builds. Put on one zero, their energies agreed within 0.13 meV per atom in nine of ten, but about one magnetic run in fifty ended in another state."}}, "run_times": {"relaxation_and_ground_state": ["The learned potential PET-MAD, first guess at the structure, which DFT may not use (9 atoms): 14 s on 4 vCPUs (AMD EPYC).", "r²SCAN+rVV10 single point, 3 runs (9 atoms, 3×3×3 k-mesh): from 5 s to 13 s (spin-polarised) on 4 vCPUs, summing to 24 s.", "r²SCAN+rVV10 relaxation, 3 runs (9 atoms): from 6 s (3×3×3 k-mesh, 2 steps) to 21 s (3×3×3 k-mesh, 8 steps) on 4 vCPUs, summing to 46 s.", "r²SCAN+rVV10 relaxation (9 atoms, 5×5×5 k-mesh, 2 steps): 6 s on 16 vCPUs (Intel Xeon).", "r²SCAN+rVV10 single point with band energies, 2 runs (9 atoms, 3×3×3 k-mesh): 6 s (bands at 24 k-points) and 18 s (bands at 39 k-points) on 4 vCPUs.", "r²SCAN+rVV10+SOC single point with band energies, 2 runs (9 atoms, 3×3×3 k-mesh): 6 s (with a search for the band edges over many further k-points) and 7 s (bands at 10 k-points) on 16 vCPUs.", "Together these used 12 vCPU-minutes."]}}